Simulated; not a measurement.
{"title": "HCl turning OH into H₂O, with H₂O as the proton's relay, on hydroxylated MgO(111), with 13.1 bridging OH per nm²", "sort": "an anion's removal by an acid", "process": "chemical etching, by neutral molecules or atoms in a vacuum, with no ions, light or solvent", "equation": "*Mg + *OH + HCl(g) + H₂O(g) → *Mg–Cl + H₂O(g) + H₂O(g)", "notation": "A star marks an atom that is bound to the rest of the solid, a dot a dangling bond, and (g) one molecule or atom in the gas.", "surface": "hydroxylated MgO(111), with 13.1 bridging OH per nm².", "molecules": ["HCl, hydrogen chloride", "H₂O, water"], "series": [{"series": "A molecule parts over two of the surface's atoms (the proton's relay: H₂O; the surface: hydroxylated MgO(111), with 13.1 bridging OH per nm²; the atoms to which its halves are drawn: Mg and OH)", "what_changes": "the etchant", "here": "HCl"}, {"series": "A molecule parts over two of the surface's atoms (the etchant: HCl; the surface: hydroxylated MgO(111), with 13.1 bridging OH per nm²; the atoms to which its halves are drawn: Mg and OH)", "what_changes": "the proton's relay", "here": "H₂O"}, {"series": "A molecule parts over two of the surface's atoms (the etchant: HCl; the proton's relay: H₂O; the atoms to which its halves are drawn: a cation and OH)", "what_changes": "the surface and its site", "here": "hydroxylated MgO(111), with 13.1 bridging OH per nm²; Mg and OH"}], "method": {"slab": "The slab was cut from the bulk crystal, with 3 layers of Mg, of which the lowest is held. Both its outer planes are of OH. For this record DFT relaxed all but the 36 held atoms of the slab's 108 (Mg₃₆H₂₄O₄₈), in a periodic cell of 10.28 by 10.28 Å at 120° (0.91 nm²) that is 25 Å high. The cell's sides and the held atoms' places were set beforehand, with our DFT code, another plane-wave PAW code.", "dft": "Plane-wave PAW DFT in VASP 6.6.1, with a cutoff of 500 eV, the Γ point alone, Gaussian smearing of 0.01 eV and a dipole correction. Each gas is one molecule in a box, at the same cutoff. The PAW datasets are VASP's Cl_h, H_GW, Mg and O_GW_new, whose projectors are applied in real space on slabs. Structures were converged on r²SCAN+rVV10's own forces, to 0.03 eV/Å unless a doubt says otherwise, by our optimiser, in which a learned potential only chooses the next point. A few later relaxations took BFGS steps instead. Each energy is then a single point from a fresh start, with its total moment held at a whole number. Where a closed shell on a slab had orbitals that polarise easily, or a narrow gap, a start with opposed moments was tried too, and a triplet if that won, if the gap was narrow or, in r²SCAN+rVV10, if one atom had filled and empty levels close together. A molecule with a small gap was tried at other total moments. Other methods began from r²SCAN+rVV10's moments, and on a slab kept an open shell's total. The lowest state is given, and that search can miss a lower one. The values in HSE06-D3(BJ), rev-vdW-DF2 and RPBE are such single points on r²SCAN+rVV10's structures, and not those methods' own minima or saddles. RPBE has no dispersion term, so can put a state that dispersion binds, as it does a large adsorbed molecule, far too high. Short launches in RPBE start each run, seed its spins, and print the charges of r²SCAN+rVV10's orbitals, which they then hold still. Their energies and forces, of which VASP can warn, aren't used. HSE06's exact exchange is on VASP's coarser grid (PRECFOCK = Fast), which by an estimate puts about 1% of such cases off by 0.02 to 0.05 eV, or over 10% of a small value.", "search": "Paths were searched with the potential PET-MAD (PET-MAD-S 1.6, learned from r²SCAN without spin), with D3(BJ) added. From 6 choices of reacting atoms it relaxed 128 poses with the bonds half made, tried to climb from 24 of them to saddles, and drove the bonds from 16 other starts, and found 12 paths, repeats included. The choices were of these sorts: over two bonded atoms; over two atoms that aren't bonded. 2 of the lowest paths were then tried in DFT. The record gives one that runs downhill from the gas if there is one, and otherwise the lowest, preferring those without side reactions. Each saddle has a negative curvature in DFT, and was followed down on both sides. A lower path, or another reaction altogether, may exist. Any barrier between the gas and the path's start wasn't searched for in DFT. Beside those counts, a second search from 36 new starts, with another learned potential, offered DFT two further paths. The path that is given came from it. The lowest product was also sought by a second search, from new starts.", "zero_point_terms": "They are harmonic, from the vibrations of 10 atoms at and around the reacting bonds, with all the others held. DFT's are from central differences of 0.03 Å, which soften the turning of an X–H, so that a free H₂'s or HF's reads up to about 200i cm⁻¹. "}, "known_errors": ["This sort of step hasn't been checked against measurements. Where 17 saddles from the same search were set against experiments, mostly for small molecules on silicon and metals, r²SCAN+rVV10's energy from the gas was off by 0.38 eV on average (70% of their mean size), and too low in 16. These checks, and any counts of repeated searches, are from calculations in our DFT code, another code. The quickest 26 of 28 steps that were searched afresh in both codes had the same sort of outcome, though in one a search found only a part of the path. Their r²SCAN+rVV10 barriers and other energies differed by a mean 0.018 eV (under 2%), and by at most 0.05 eV but for two reaction energies (0.13 and 0.28 eV), whose searches probably found different products. The other 2 weren't compared.", "In a random 44 steps with a whole barrier, a harder search from another seed moved that by a mean 0.04 eV (3%), and lowered no highest saddle by over 0.05 eV, but in two it found only a barrier 0.3 or 0.5 eV (5 or 48%) higher. Of eight with a partial or stray path, it lowered one by 1.05 eV (75% of those barriers' mean). Of 11 with no barrier, it gave a saddle in one. ", "Energies are electronic ones, extrapolated to no smearing, with no zero-point, thermal or entropy terms and no spin–orbit coupling. They hold for this slab and coverage, and the slab's size wasn't varied for this case."], "doubts": ["Some of these results are doubtful; see the notes after them."], "reacting_bonds": {"mechanism_searched": "The molecule's Cl goes to Mg. Its H goes to OH, which leaves as H₂O. The proton goes by way of H₂O, which takes it and gives up one of its own.", "site_and_mechanism": "over two bonded atoms", "bonds_to_form": ["Mg73–Cl109", "O111–H110", "O96–H112"], "bonds_to_break": ["Cl109–H110", "O111–H112"], "bonds_free_to_break_or_stay": ["O96–Mg73", "O96–Mg82", "O96–Mg84"]}, "outcome": "One saddle was found on the path. The step's largest rise is from intermediate 1 to the products apart.", "values": [{"quantity": "barrier, for a later part of the step", "definition": "The energy of the saddle less that of intermediate 1.", "eV": {"r²SCAN+rVV10": 0.98, "HSE06-D3(BJ)": 0.87, "rev-vdW-DF2": 0.82, "RPBE": 0.41}, "agreement": "The slab's 3 methods with dispersion span 0.16 eV, or 16% of r²SCAN+rVV10's value.", "zero_point_term_to_add_eV": {"r²SCAN+rVV10": 0.0}}, {"quantity": "saddle's energy from the gas, for a later part of the step", "definition": "The energy of the saddle less that of the reactants apart. It's negative where the saddle lies below the gas's level.", "eV": {"r²SCAN+rVV10": -0.85, "HSE06-D3(BJ)": -1.02, "rev-vdW-DF2": -0.89, "RPBE": -0.64}, "agreement": "The slab's 3 methods with dispersion agree on the sign, and span 0.17 eV, or 20% of r²SCAN+rVV10's value. RPBE, without dispersion, has the same sign as r²SCAN+rVV10.", "zero_point_term_to_add_eV": {"r²SCAN+rVV10": 0.22}}, {"quantity": "reverse barrier, for a part of the step", "definition": "The energy of the saddle less that of intermediate 2.", "eV": {"r²SCAN+rVV10": 0.46, "HSE06-D3(BJ)": 0.41, "rev-vdW-DF2": 0.28, "RPBE": -0.08}, "agreement": "The slab's 3 methods with dispersion span 0.18 eV, or 39% of r²SCAN+rVV10's value. RPBE, without dispersion, has the opposite sign to r²SCAN+rVV10.", "zero_point_term_to_add_eV": {"r²SCAN+rVV10": 0.01}}, {"quantity": "largest rise", "definition": "Each method's own largest rise from one state to a later one, between the reactants and the products, among the states that it calculated. In r²SCAN+rVV10 it's from intermediate 1 to the products apart.", "eV": {"r²SCAN+rVV10": 1.47, "HSE06-D3(BJ)": 1.34, "rev-vdW-DF2": 1.37, "RPBE": 0.8}, "agreement": "The slab's 3 methods with dispersion span 0.13 eV, or 9% of r²SCAN+rVV10's value.", "zero_point_term_to_add_eV": {"r²SCAN+rVV10": -0.16}}, {"quantity": "reaction energy", "definition": "The energy of the products apart less that of the reactants apart. It's negative where the step releases energy. The surface after was relaxed from this path's end, and may not be in its lowest form.", "eV": {"r²SCAN+rVV10": -0.37, "HSE06-D3(BJ)": -0.55, "rev-vdW-DF2": -0.34, "RPBE": -0.25}, "agreement": "The slab's 3 methods with dispersion agree on the sign, and span 0.21 eV, or 57% of r²SCAN+rVV10's value. RPBE, without dispersion, has the same sign as r²SCAN+rVV10.", "zero_point_term_to_add_eV": {"r²SCAN+rVV10": 0.05}}, {"quantity": "reaction energy before anything leaves", "definition": "The energy of the path's end less that of the reactants apart. In r²SCAN+rVV10 the path's end lies 0.23 eV above the lowest adsorbed product found.", "eV": {"r²SCAN+rVV10": -1.07, "HSE06-D3(BJ)": -1.22, "rev-vdW-DF2": -0.98, "RPBE": -0.53}, "agreement": "The slab's 3 methods with dispersion agree on the sign, and span 0.24 eV, or 22% of r²SCAN+rVV10's value. RPBE, without dispersion, has the same sign as r²SCAN+rVV10.", "zero_point_term_to_add_eV": {"r²SCAN+rVV10": 0.19}}, {"quantity": "desorption energy of what leaves", "definition": "The energy of the products apart less that of the path's end. It includes the surface's relaxation afterwards, and no barrier to it was searched for. In r²SCAN+rVV10 the path's end lies 0.23 eV above the lowest adsorbed product found.", "eV": {"r²SCAN+rVV10": 0.71, "HSE06-D3(BJ)": 0.67, "rev-vdW-DF2": 0.64, "RPBE": 0.28}, "agreement": "The slab's 3 methods with dispersion agree on the sign, and span 0.07 eV, or 10% of r²SCAN+rVV10's value. RPBE, without dispersion, has the same sign as r²SCAN+rVV10.", "zero_point_term_to_add_eV": {"r²SCAN+rVV10": -0.14}}, {"quantity": "reaction energy to the lowest adsorbed product found", "definition": "The energy of a lower form of the path's end less that of the reactants apart. It's the same as intermediate 2. The atoms that are to leave lie up to 2.7 Å from their places at the path's end, and the others up to 0.3 Å. No bond's length differs by over 15%.", "eV": {"r²SCAN+rVV10": -1.31, "HSE06-D3(BJ)": -1.44, "rev-vdW-DF2": -1.18, "RPBE": -0.59}, "agreement": "The slab's 3 methods with dispersion agree on the sign, and span 0.26 eV, or 20% of r²SCAN+rVV10's value. RPBE, without dispersion, has the same sign as r²SCAN+rVV10.", "zero_point_term_to_add_eV": {"r²SCAN+rVV10": 0.21}}, {"quantity": "desorption energy from the lowest adsorbed product found", "definition": "The energy of the products apart less that of this adsorbed product. It includes the surface's relaxation afterwards, and no barrier to it was searched for. It ends at the path's own surface after the step.", "eV": {"r²SCAN+rVV10": 0.94, "HSE06-D3(BJ)": 0.89, "rev-vdW-DF2": 0.84, "RPBE": 0.33}, "agreement": "The slab's 3 methods with dispersion agree on the sign, and span 0.10 eV, or 11% of r²SCAN+rVV10's value. RPBE, without dispersion, has the same sign as r²SCAN+rVV10.", "zero_point_term_to_add_eV": {"r²SCAN+rVV10": -0.15}}], "rate_constants": {"about": "log₁₀ of rates in s⁻¹ over one saddle at one site, by harmonic transition-state theory. Each takes its method's energies, and r²SCAN+rVV10's quantum vibrations of the atoms that the zero-point terms cover, with those under 50 cm⁻¹ raised to that. The spread is that of the methods with dispersion. It isn't the whole error, since tunnelling, other paths, anharmonic motion and the other atoms' entropy are left out. None is given where a barrier is too low for the theory, or from a molecule that the method binds by under 3kT. They haven't been checked against measurements, and aren't rates of growth or etching.", "tables": [{"of": "From intermediate 1 over the saddle. The molecule can desorb instead, so this doesn't rank gases by how readily they react. That saddle is only a later part's, and an earlier one may lie higher. The products lie above this saddle, so the whole step can be far slower.", "rates": [{"celsius": 25, "log10_per_second": {"r²SCAN+rVV10": -3.8, "HSE06-D3(BJ)": -1.9, "rev-vdW-DF2": -1.0, "RPBE": 5.9}, "spread_in_decades": 2.8}, {"celsius": 250, "log10_per_second": {"r²SCAN+rVV10": 3.5, "HSE06-D3(BJ)": 4.6, "rev-vdW-DF2": 5.1, "RPBE": 9.1}, "spread_in_decades": 1.6}, {"celsius": 600, "log10_per_second": {"r²SCAN+rVV10": 7.5, "HSE06-D3(BJ)": 8.1, "rev-vdW-DF2": 8.4, "RPBE": 10.8}, "spread_in_decades": 0.9}]}, {"of": "Backwards from intermediate 2 over the saddle. The molecule can desorb instead, so this doesn't rank gases by how readily they react. That saddle is only a later part's, and an earlier one may lie higher.", "rates": [{"celsius": 25, "log10_per_second": {"r²SCAN+rVV10": 4.3, "HSE06-D3(BJ)": 5.0, "rev-vdW-DF2": 7.3, "RPBE": null}, "spread_in_decades": 3.0}, {"celsius": 250, "log10_per_second": {"r²SCAN+rVV10": 7.5, "HSE06-D3(BJ)": 8.0, "rev-vdW-DF2": 9.3, "RPBE": null}, "spread_in_decades": 1.8}, {"celsius": 600, "log10_per_second": {"r²SCAN+rVV10": 9.3, "HSE06-D3(BJ)": 9.5, "rev-vdW-DF2": 10.3, "RPBE": null}, "spread_in_decades": 1.0}]}]}, "notes": ["Where two minima follow each other on the path, the saddle between them wasn't located. They can differ in conformation or in bonding.", "A separate search over sites and conformers found no product of this equation alone that lies more than 0.05 eV below this path's.", "The first search's path had its top at -0.85 eV from the reactants apart in r²SCAN+rVV10, and a saddle at which none of the step's bonds was clearly changing. So the search was repeated from another seed. That gave a path whose saddles and end reach -0.71 eV, and whose reaction energy, with any further reactions, is -0.37 eV. It was less sound or not clearly better, so this record gives the first. The first's reaction energy, with any further reactions, is -0.37 eV."], "states": {"about": "All of these are r²SCAN+rVV10's, unless a key names another method. An atom's number is its place in the cell, and a bonded neighbour is any atom within about 1.3 times the sum of the covalent radii, which at a saddle can be a mere contact. Energies count from the surface before the step, with any arriving gas far away. An imaginary wavenumber is from DFT's curvature along a direction that the optimiser's model gave, so its size is roughly a lower limit. Stiff vibrations are the harmonic ones above 1300 cm⁻¹, of the atoms around the reacting bonds alone. A slab's gap and edges are those of the whole thin slab at its k-points, surface states and underside included, so they aren't the material's own. Where a molecule has no bound empty level, its LUMO is a state of its box. The dipole is the whole cell's, and is positive where its positive end is on top. Bader's charges are from VASP's smooth valence density, in basins that critic2 found, and in tests lay up to 0.23 e from those of our DFT code (about 6% of Si's, and 10% of H's). ", "in_order": [{"state": "the surface before the step", "is": "a minimum", "lengths_Å": {"O96–Mg73": 2.01, "O96–Mg82": 2.01, "O96–Mg84": 2.01}, "stiff_vibrations_per_cm": [3909], "bonded_neighbours_Å": {"Mg73": "O88 2.01, O96 2.01, O85 2.01, O64 2.10, O61 2.10, O65 2.10", "Mg82": "O94 2.01, O93 2.01, O96 2.01, O61 2.10, O70 2.10, O72 2.10", "Mg84": "O92 2.01, O96 2.01, O87 2.01, O63 2.10, O64 2.10, O72 2.10", "O96": "H108 0.95, Mg73 2.01, Mg84 2.01, Mg82 2.01"}, "bader_charges_e": {"Mg73": 1.67, "Mg82": 1.67, "Mg84": 1.67, "O96": -1.44}, "gap_eV": {"r²SCAN+rVV10": 3.22, "HSE06-D3(BJ)": 3.84}, "band_edges_from_the_vacuum_eV": {"r²SCAN+rVV10": {"highest_filled": -3.82, "lowest_empty": -0.6}, "HSE06-D3(BJ)": {"highest_filled": -4.51, "lowest_empty": -0.67}}, "dipole_e_Å": 0.01}, {"state": "the first arriving gas", "is": "a molecule of HCl", "lengths_Å": {"Cl109–H110": 1.28}, "stiff_vibrations_per_cm": [2979], "bonded_neighbours_Å": {"Cl109": "H110 1.28", "H110": "Cl109 1.28"}, "bader_charges_e": {"Cl109": -0.3, "H110": 0.3}, "homo_lumo_gap_eV": {"r²SCAN+rVV10": 7.79, "HSE06-D3(BJ)": 8.3}}, {"state": "the second arriving gas", "is": "a molecule of H₂O", "lengths_Å": {"O111–H112": 0.96}, "stiff_vibrations_per_cm": [1629, 3778, 3882], "bonded_neighbours_Å": {"O111": "H112 0.96, H113 0.96", "H112": "O111 0.96"}, "bader_charges_e": {"O111": -1.25, "H112": 0.62}, "homo_lumo_gap_eV": {"r²SCAN+rVV10": 7.19, "HSE06-D3(BJ)": 7.95}}, {"state": "the path's start", "is": "a minimum", "energy_eV": -1.77, "lengths_Å": {"Mg73–Cl109": 4.14, "O111–H110": 1.0, "O96–H112": 1.01, "Cl109–H110": 2.02, "O111–H112": 1.63, "O96–Mg73": 2.22, "O96–Mg82": 2.19, "O96–Mg84": 2.39}}, {"state": "intermediate 1", "is": "a minimum", "energy_eV": -1.83, "lengths_Å": {"Mg73–Cl109": 3.86, "O111–H110": 0.99, "O96–H112": 0.98, "Cl109–H110": 2.12, "O111–H112": 2.72, "O96–Mg73": 2.36, "O96–Mg82": 2.15, "O96–Mg84": 2.22}, "stiff_vibrations_per_cm": [1620, 1666, 2693, 3322, 3449, 3825], "bonded_neighbours_Å": {"Mg73": "O88 1.99, O85 1.99, O65 2.03, O61 2.06, O64 2.06, O96 2.36", "Mg82": "O94 1.99, O93 2.01, O70 2.04, O61 2.07, O72 2.09, O96 2.15", "Mg84": "O87 1.99, O92 2.02, O63 2.02, O64 2.04, O72 2.08, O96 2.22", "O96": "H112 0.98, H108 1.02, Mg82 2.15, Mg84 2.22, Mg73 2.36", "Cl109": "none", "H110": "O111 0.99", "O111": "H113 0.96, H110 0.99", "H112": "O96 0.98"}, "bader_charges_e": {"Mg73": 1.67, "Mg82": 1.67, "Mg84": 1.66, "O96": -1.43, "Cl109": -0.77, "H110": 0.65, "O111": -1.3, "H112": 0.67}, "gap_eV": {"r²SCAN+rVV10": 3.27, "HSE06-D3(BJ)": 3.82}, "dipole_e_Å": -0.92}, {"state": "the saddle", "is": "a saddle", "energy_eV": -0.85, "lengths_Å": {"Mg73–Cl109": 3.93, "O111–H110": 0.99, "O96–H112": 0.97, "Cl109–H110": 2.08, "O111–H112": 2.16, "O96–Mg73": 4.56, "O96–Mg82": 3.54, "O96–Mg84": 4.37}, "angles_deg": {"H110–Cl109–Mg73": 88, "O96–Mg73–Cl109": 43, "Cl109–H110–O111": 173, "H112–O111–H110": 79, "O111–H112–O96": 139, "Mg73–O96–H112": 102, "Mg82–O96–H112": 113, "Mg84–O96–H112": 71}, "stiff_vibrations_per_cm": [1639, 1686, 3194, 3445, 3715, 3814], "bonded_neighbours_Å": {"Mg73": "O88 1.97, O85 1.97, O65 1.98, O61 2.06, O64 2.06", "Mg82": "O93 1.97, O94 1.98, O70 1.98, O72 2.05, O61 2.05", "Mg84": "O87 1.97, O92 1.98, O63 1.98, O64 2.05, O72 2.05", "O96": "H112 0.97, H108 0.98", "Cl109": "none", "H110": "O111 0.99", "O111": "H113 0.96, H110 0.99", "H112": "O96 0.97"}, "bader_charges_e": {"Mg73": 1.65, "Mg82": 1.65, "Mg84": 1.65, "O96": -1.33, "Cl109": -0.79, "H110": 0.65, "O111": -1.3, "H112": 0.64}, "gap_eV": {"r²SCAN+rVV10": 3.26, "HSE06-D3(BJ)": 3.81}, "dipole_e_Å": -1.25}, {"state": "intermediate 2", "is": "a minimum", "energy_eV": -1.31, "lengths_Å": {"Mg73–Cl109": 2.67, "O111–H110": 0.98, "O96–H112": 0.96, "Cl109–H110": 2.14, "O111–H112": 2.49, "O96–Mg73": 5.78, "O96–Mg82": 4.24, "O96–Mg84": 4.84}, "stiff_vibrations_per_cm": [1624, 1657, 3414, 3571, 3782, 3827], "bonded_neighbours_Å": {"Mg73": "O88 1.99, O85 1.99, O65 2.04, O61 2.07, O64 2.08, Cl109 2.67", "Mg82": "O93 1.98, O94 1.99, O70 2.05, O72 2.08, O61 2.09, Cl109 2.70", "Mg84": "O92 1.99, O87 1.99, O63 2.05, O64 2.08, O72 2.08, Cl109 2.73", "O96": "H112 0.96, H108 0.97", "Cl109": "Mg73 2.67, Mg82 2.70, Mg84 2.73", "H110": "O111 0.98", "O111": "H113 0.96, H110 0.98", "H112": "O96 0.96"}, "bader_charges_e": {"Mg73": 1.67, "Mg82": 1.67, "Mg84": 1.67, "O96": -1.29, "Cl109": -0.83, "H110": 0.64, "O111": -1.29, "H112": 0.63}, "gap_eV": {"r²SCAN+rVV10": 3.27, "HSE06-D3(BJ)": 3.85}, "dipole_e_Å": -0.56, "other_bonds_since_the_reactants": "Mg82–Cl109 and Mg84–Cl109 formed"}, {"state": "the path's end", "is": "a minimum", "energy_eV": -1.07, "lengths_Å": {"Mg73–Cl109": 2.66, "O111–H110": 0.96, "O96–H112": 0.97, "Cl109–H110": 4.23, "O111–H112": 1.95, "O96–Mg73": 5.74, "O96–Mg82": 4.31, "O96–Mg84": 4.28}, "stiff_vibrations_per_cm": [1627, 1671, 3481, 3663, 3764, 3866], "bonded_neighbours_Å": {"Mg73": "O88 2.00, O85 2.00, O65 2.04, O64 2.07, O61 2.07, Cl109 2.66", "Mg82": "O93 1.99, O94 1.99, O70 2.05, O72 2.08, O61 2.09, Cl109 2.68", "Mg84": "O92 1.98, O87 2.00, O63 2.05, O72 2.08, O64 2.09, Cl109 2.68", "O96": "H112 0.97, H108 0.98", "Cl109": "Mg73 2.66, Mg84 2.68, Mg82 2.68", "H110": "O111 0.96", "O111": "H113 0.96, H110 0.96", "H112": "O96 0.97"}, "bader_charges_e": {"Mg73": 1.66, "Mg82": 1.67, "Mg84": 1.67, "O96": -1.32, "Cl109": -0.85, "H110": 0.63, "O111": -1.25, "H112": 0.65}, "gap_eV": {"r²SCAN+rVV10": 3.27, "HSE06-D3(BJ)": 3.81}, "dipole_e_Å": -0.26, "other_bonds_since_the_reactants": "Mg82–Cl109 and Mg84–Cl109 formed"}, {"state": "the surface after the step", "is": "a minimum", "lengths_Å": {"Mg73–Cl109": 2.62}, "bonded_neighbours_Å": {"Mg73": "O88 2.00, O85 2.00, O65 2.05, O64 2.08, O61 2.08, Cl109 2.62", "Mg82": "O93 2.00, O94 2.00, O70 2.05, O61 2.08, O72 2.08, Cl109 2.62", "Mg84": "O92 2.00, O87 2.00, O63 2.05, O64 2.08, O72 2.08, Cl109 2.62", "Cl109": "Mg84 2.62, Mg73 2.62, Mg82 2.62"}, "bader_charges_e": {"Mg73": 1.67, "Mg82": 1.67, "Mg84": 1.67, "Cl109": -0.87}, "gap_eV": {"r²SCAN+rVV10": 3.27, "HSE06-D3(BJ)": 3.8}, "band_edges_from_the_vacuum_eV": {"r²SCAN+rVV10": {"highest_filled": -4.76, "lowest_empty": -1.48}, "HSE06-D3(BJ)": {"highest_filled": -5.51, "lowest_empty": -1.71}}, "dipole_e_Å": -0.47, "other_bonds_since_the_reactants": "Mg82–Cl109 and Mg84–Cl109 formed"}, {"state": "the first leaving gas", "is": "a molecule of H₂O", "lengths_Å": {"O96–H112": 0.96}, "stiff_vibrations_per_cm": [1633, 3781, 3885], "bonded_neighbours_Å": {"O96": "H112 0.96, H108 0.96", "H112": "O96 0.96"}, "bader_charges_e": {"O96": -1.24, "H112": 0.62}, "homo_lumo_gap_eV": {"r²SCAN+rVV10": 7.19, "HSE06-D3(BJ)": 7.96}}, {"state": "the second leaving gas", "is": "a molecule of H₂O", "lengths_Å": {"O111–H110": 0.96}, "stiff_vibrations_per_cm": [1635, 3786, 3890], "bonded_neighbours_Å": {"H110": "O111 0.96", "O111": "H110 0.96, H113 0.96"}, "bader_charges_e": {"H110": 0.62, "O111": -1.25}, "homo_lumo_gap_eV": {"r²SCAN+rVV10": 7.19, "HSE06-D3(BJ)": 7.96}}]}, "structures": {"about": "Positions in Å of the reacting groups and the atoms that hold them, with the vacuum along +z. The minima and saddles are r²SCAN+rVV10's. The slab is periodic in its plane, so two bonded atoms may be printed a cell apart.", "the path's start": "O61 -2.56 4.43 11.69; O63 0.00 -0.01 11.65; O64 -0.02 2.96 11.65; O65 0.00 5.94 11.60; O70 -5.15 2.96 11.65; O72 -2.56 1.50 11.68; Mg73 -0.78 4.49 12.76; Mg82 -3.49 2.94 12.84; Mg84 -0.84 1.45 12.80; O85 -1.71 5.83 13.96; O87 0.80 1.51 13.92; O88 0.85 4.44 13.88; O92 -1.72 0.06 13.93; O93 -4.28 1.48 13.93; O94 -4.26 4.43 13.93; O96 -1.78 3.14 14.21; H108 -2.07 4.06 14.45; Cl109 0.03 5.66 16.64; H110 -0.20 3.65 16.56; O111 -0.42 2.69 16.41; H112 -1.30 2.83 15.04; H113 -0.86 2.40 17.21", "the saddle": "O61 -2.55 4.41 11.67; O63 0.01 -0.03 11.62; O64 -0.04 2.96 11.67; O65 0.01 5.95 11.60; O70 -5.17 2.96 11.61; O72 -2.55 1.51 11.68; Mg73 -0.80 4.55 12.74; Mg82 -3.54 2.96 12.74; Mg84 -0.80 1.39 12.74; O85 -1.70 5.86 13.91; O87 0.78 1.50 13.91; O88 0.79 4.43 13.89; O92 -1.69 0.08 13.93; O93 -4.24 1.53 13.91; O94 -4.23 4.39 13.91; O96 -3.06 2.70 16.24; H108 -2.47 3.47 16.37; Cl109 -0.61 4.61 16.67; H110 -0.35 2.54 16.61; O111 -0.35 1.55 16.55; H112 -2.46 1.97 16.49; H113 0.00 1.26 17.40", "the path's end": "O61 -2.56 4.42 11.69; O63 0.00 -0.01 11.64; O64 -0.03 2.96 11.69; O65 0.01 5.94 11.64; O70 -5.15 2.96 11.64; O72 -2.56 1.51 11.68; Mg73 -0.82 4.50 12.83; Mg82 -3.49 2.96 12.85; Mg84 -0.83 1.42 12.85; O85 -1.71 5.93 13.91; O87 0.86 1.48 13.91; O88 0.86 4.46 13.90; O92 -1.71 -0.01 13.89; O93 -4.29 1.47 13.90; O94 -4.29 4.45 13.91; O96 -3.03 0.63 16.44; H108 -2.62 1.41 16.01; Cl109 -1.69 2.99 14.84; H110 -1.02 1.43 18.71; O111 -1.78 0.94 19.04; H112 -2.74 0.68 17.36; H113 -1.42 0.13 19.39"}, "notes_on_the_results": {"doubts": ["At the path's start Cl109–H110 and O111–H112 parted already. No saddle was located for that, and one may lie higher.", "Another proposed path, which might be lower, came to nothing in DFT. The path has a hump, at which no saddle was found.", "At the saddle none of the step's own bonds is clearly forming or breaking: each is either well beyond a bond's length or little changed by the unstable mode, in which O96 moves most. So it's either a very loose saddle or that of another motion on the way, such as a group's turning. Values that rest on it are this path's, and a better path may lie lower."]}, "run_times": ["search for the step's paths with the learned potential PET-MAD and D3(BJ), 2 runs (113 atoms): 3,713 to 4,526 s each on 16 vCPUs (AMD EPYC).", "starts for a second search with the learned potential PET-MAD and D3(BJ), 2 runs (113 atoms): 221 to 357 s each on 8 vCPUs (AMD EPYC, Intel Xeon).", "searches for saddles and their ends with a learned potential, and not DFT, 2 runs (113 atoms): 72 s each on one shared H100.", "single points on a second search's paths with the learned potential PET-MAD and D3(BJ), 2 runs (113 atoms): 181 to 190 s each on 4 vCPUs (AMD EPYC).", "r²SCAN+rVV10 relaxation in VASP, with the learned potential PET-MAD choosing the steps, 10 runs (107 to 113 atoms): 199 to 1,154 s each on 32 vCPUs (AMD EPYC, Intel Xeon).", "r²SCAN+rVV10 single point in VASP, after a rough start in RPBE, 22 runs (107 to 113 atoms): 174 to 675 s each on 32 vCPUs (AMD EPYC, Intel Xeon).", "r²SCAN+rVV10 relaxation of a molecule in VASP, with the learned potential PET-MAD choosing the steps, 6 runs (2 to 3 atoms): 39 to 85 s each on 8 vCPUs (AMD EPYC).", "r²SCAN+rVV10 single point of a molecule in VASP, after a rough start in RPBE, 6 runs (2 to 3 atoms): 75 to 105 s each on 8 vCPUs (AMD EPYC).", "r²SCAN+rVV10 search for saddles and their ends in VASP, with the learned potential PET-MAD choosing the steps, 2 runs (113 atoms): 11,958 to 24,647 s each on 32 vCPUs (AMD EPYC).", "search for the lowest product with the learned potential PET-MAD and D3(BJ), 2 runs (110 to 113 atoms): 233 to 259 s each on 16 vCPUs (AMD EPYC).", "first guesses at the step's saddles with the learned potential PET-MAD and D3(BJ) (110 atoms): 242 s on 16 vCPUs (AMD EPYC).", "relaxations with a learned potential, and not DFT (107 atoms): 20 s on one shared H100.", "checks of the proposed structures with the learned potential PET-MAD and D3(BJ) (110 atoms): 21 s on 8 vCPUs (AMD EPYC).", "relaxations with the learned potential PET-MAD and D3(BJ) (107 atoms): 31 s on 8 vCPUs (Intel Xeon).", "rev-vdW-DF2 single point of a molecule in VASP, after a rough start in RPBE, 6 runs (2 to 3 atoms): 33 to 48 s each on 8 vCPUs (AMD EPYC, Intel Xeon).", "RPBE single point of a molecule in VASP, after a rough start in RPBE, 6 runs (2 to 3 atoms): 15 to 26 s each on 8 vCPUs (AMD EPYC, Intel Xeon).", "HSE06-D3(BJ) single point of a molecule in VASP, after a rough start in RPBE, 6 runs (2 to 3 atoms): 21 to 37 s each on 8 vCPUs (AMD EPYC, Intel Xeon).", "rev-vdW-DF2 single point in VASP, after a rough start in RPBE, 11 runs (107 to 113 atoms): 103 to 348 s each on 16 vCPUs (AMD EPYC, Intel Xeon).", "RPBE single point in VASP, after a rough start in RPBE, 11 runs (107 to 113 atoms): 95 to 295 s each on 16 vCPUs (AMD EPYC, Intel Xeon).", "HSE06-D3(BJ) single point in VASP, after a rough start in RPBE, 11 runs (107 to 113 atoms): 141 to 311 s each on 32 vCPUs (AMD EPYC, Intel Xeon).", "r²SCAN+rVV10 force constants by finite differences in VASP, 12 runs (107 to 113 atoms): 863 to 3,205 s each on 32 vCPUs (AMD EPYC, Intel Xeon).", "r²SCAN+rVV10 force constants by finite differences in VASP, 6 runs (2 to 3 atoms): 359 to 425 s each on 8 vCPUs (AMD EPYC, Intel Xeon).", "r²SCAN+rVV10 relaxation in VASP, by BFGS steps, 2 runs (107 to 113 atoms): 882 to 1,082 s each on 32 vCPUs (AMD EPYC, Intel Xeon)."]}